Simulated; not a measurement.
{"formula": "Ba8Bi4OF2", "space_group": "I4/mmm", "property": "surface energy and band edges", "of": {"face": "(0 0 1)", "terminations": ["Ba, with Bi at 0.73 Å beneath it as cut", "Ba, with Bi at 0.63 Å beneath it as cut"]}, "method": {"name": "r²SCAN+rVV10 on a slab, with HSE06 for the band edges that are marked so", "program": "dft", "known_error": "In our tests on ten faces, ionisation energies were on average 0.4 eV off in HSE06 and 0.8 in r²SCAN, and up to 1.1 and 1.7 too low (MgO), and seven faces' affinities 0.3 and 0.4 eV off on average, and up to 0.9 and 1.2; the surface energy is untested."}, "notes": ["The band edges given are the crystal's own.", "The surface stress is rough: in our test on one face of a metal, it went from 0.8 to 1.9 N/m with the mesh and the thickness.", "The cut breaks 7.3 Ba–Bi (3.54 to 3.64 Å) bonds per nm², for the two new faces together.", "The slab's two sides differ, so its energy and stress are their means, and any pair of numbers is in the order of the terminations.", "The slab is bare and stoichiometric. A learned potential (PET-OMat) chose its cut and starting positions, from which r²SCAN+rVV10 relaxed it, with its middle held. A reconstruction may have been missed.", "The remaining notes are on the crystal's structure and ground state.", "Without spin–orbit coupling, the gap in r²SCAN+rVV10 of a compound of Pb, Bi or Po can be far wider than the real one, as it is in PbTe and Bi₂Te₃.", "With spin–orbit coupling a gap in r²SCAN+rVV10 is usually too narrow, so it needn't be nearer the real one than the gap without."], "caution": "Some of these results are doubtful; see the notes after them.", "structure": {"cell": {"a": 5.23, "c": 38.302}, "sites": [["Ba", "4c", 0, 0.5, 0], ["Ba", "4d", 0, 0.5, 0.25], ["Ba", "4e", 0, 0, 0.0836], ["Ba", "4e", 0, 0, 0.3404], ["Bi", "4e", 0, 0, 0.1787], ["Bi", "4e", 0, 0, 0.4329], ["O", "2a", 0, 0, 0], ["F", "4e", 0, 0, 0.2714]], "relaxed_in": "r²SCAN+rVV10", "starting_structure": "a calculated one, made by putting other elements into a structure from the Materials Project or the Crystallography Open Database and relaxing it with the learned potential PET-OMat", "slab": {"atoms": 30, "thickness_A": 38.3, "surface_cell": {"a": 5.23, "b": 5.23, "gamma": 90.0}}}, "values": {"mean_surface_energy_J_per_m2": 0.41, "ionisation_energy_eV": [2.8, 3.46], "electron_affinity_eV": [2.28, 2.93], "ionisation_energy_hse06_eV": [2.81, 3.58], "electron_affinity_hse06_eV": [1.84, 2.61], "work_function_eV": [2.33, 2.98], "mean_tensile_surface_stress_averaged_over_directions_N_per_m": 0.7, "outer_atoms_move_out_from_slab_middle_A": [{"Ba": -0.05}, {"Ba": -0.02}]}, "ground_state": {"method": "r²SCAN+rVV10", "program": "dft", "energy_above_hull_meV_per_atom": 7, "magnetic_order": "none"}, "notes_on_the_results": {"notes": ["The slab has next to no gap, because its faces have states of their own or charge passes between them. Moments or a larger reconstruction could open a gap and lower the energy.", "HSE06 was run on a mesh that is coarse for a slab with no gap, so its band edges are less sure.", "The values leave out spin–orbit coupling, which takes the crystal's gap from 0.52 to 0.00 eV, and can move both band edges. If it inverts the bands, the real face may have states that cross the gap."]}, "run_times": {"this_property": ["The learned potential PET-OMat, first guess at the structure, which DFT may not use (15 atoms): 8 s on 4 vCPUs (Intel Xeon).", "The learned potential PET-OMat, screening and relaxations of candidate slabs, 4 runs: from 74 s (at most 128 atoms, 1 face) to 5.5 min (at most 128 atoms, 13 faces) on 16 vCPUs, summing to 9.6 min.", "r²SCAN+rVV10 single point, 19 runs: from 15 s (30 atoms, 42 k-points) to 18 min (75 atoms, 33 k-points, cell with vacuum) on 16 vCPUs, summing to 41 min.", "r²SCAN+rVV10 single point, 5 runs (15 atoms): from 18 s (16 k-points, cell with vacuum) to 52 s (84 k-points) on 4 vCPUs, summing to 2.6 min.", "r²SCAN+rVV10 relaxation in a fixed cell, 11 runs (cell with vacuum): from 12 s (15 atoms, 25 k-points, 6 steps) to 11 min (75 atoms, 10 k-points, 9 steps) on 16 vCPUs, summing to 32 min.", "r²SCAN+rVV10 single point with band energies, 5 runs (cell with vacuum): from 63 s (30 atoms, 121 k-points, bands at 17 k-points) to 22 min (150 atoms, 6 k-points, bands at 13 k-points) on 16 vCPUs, summing to 35 min.", "r²SCAN+rVV10 single point with band energies, 2 runs (15 atoms, bands at 1 k-point): 10 s (25 k-points) and 12 s (49 k-points) on 4 vCPUs (AMD EPYC).", "HSE06 single point with band energies (15 atoms, 25 k-points, bands at 1 k-point): 30 s on 16 vCPUs (AMD EPYC).", "HSE06 single point, 3 runs (cell with vacuum): from 36 s (15 atoms, 16 k-points) to 6.0 min (60 atoms, 4 k-points) on 16 vCPUs, summing to 8.3 min.", "Together these used 34 vCPU-hours.", "These runs were for 5 cuts of its faces together."]}}